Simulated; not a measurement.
{"formula": "Pb2TeO5", "space_group": "C2/c", "property": "orbital make-up of the electronic states", "method": {"name": "r²SCAN, with Löwdin's projections of the states", "program": "our DFT code", "known_error": "In our tests on 61 crystals, our DFT code and VASP agreed within 0.05 eV on a centre and 1 point on a share nine times in ten, but another choice of orbitals often changes a share by 10 to 60% of itself, and typically moves a centre by 0.1 eV, or by 0.3 for an early metal's d and 0.7 for a metal's p."}, "notes": ["Our DFT code projects the states on free atoms' orbitals, made orthogonal by Löwdin's method, and our own script averages over energy, so counts and shares are approximate.", "A shell's centre is the mean energy of the middle 80% of its filled states, over all its element's atoms, and its marks are the means around their 10% and 90% points. Its count includes its share of the bonds, so a formally empty shell has one too.", "What a shell has below the lowest energy that is counted, as in the 2s bands of N, O and F, is left out, so its count can be short.", "Energies are from the valence-band top, and states are counted down to −12 eV, or −17 for Pb 6s and Te 5s. A shell may have gaps between its marks, so its centre is a mean and needn't be a level. Weight in a distant band can pull a mark far out, and the centre too.", "The shares of the highest filled and the lowest empty state are means over any states that are degenerate with them. Those within 0.3 eV can differ, since a flatter band nearby can outweigh that state.", "The rest of the states lies in shells that aren't named, such as most elements' outer s, or in no orbital, as between the atoms.", "These states are calculated without spin–orbit coupling, which would split Pb 6p and Te 5p.", "The remaining notes are on the crystal's structure and ground state.", "The gap in r²SCAN is typically 20 to 30% too narrow, by our tests.", "With spin–orbit coupling a gap in r²SCAN is usually too narrow, so it needn't be nearer the real one than the gap without."], "structure": {"cell": {"a": 13.125, "b": 5.761, "c": 7.564, "beta": 123.87}, "sites": [["Pb", "8f", 0.1587, 0.4907, 0.0026], ["Te", "4a", 0, 0, 0], ["O", "4e", 0, 0.1247, 0.25], ["O", "8f", 0.0553, 0.2978, 0.6282], ["O", "8f", 0.165, 0.1102, 0.1304]], "relaxed_in": "r²SCAN", "starting_structure": "a measured one from the Crystallography Open Database"}, "values": {"filled_shells": {"Pb 6s": {"electrons_per_atom": 1.8, "centre_eV": -5.38, "lower_mark_eV": -7.6, "upper_mark_eV": -0.5}, "Pb 6p": {"electrons_per_atom": 0.9, "centre_eV": -3.21, "lower_mark_eV": -6.2, "upper_mark_eV": -1.1}, "Te 5s": {"electrons_per_atom": 0.7, "centre_eV": -9.87, "lower_mark_eV": -10.6, "upper_mark_eV": -7.0}, "Te 5p": {"electrons_per_atom": 1.3, "centre_eV": -5.57, "lower_mark_eV": -7.5, "upper_mark_eV": -3.7}, "O 2p": {"electrons_per_atom": 5.0, "centre_eV": -2.68, "lower_mark_eV": -6.3, "upper_mark_eV": -0.8}}, "shares_within_0.3_eV_of_the_valence_band_top_percent": {"O 2p": 72, "Pb 6s": 20, "Pb 6p": 5, "the rest": 2}, "shares_within_0.3_eV_of_the_conduction_band_bottom_percent": {"Pb 6p": 33, "O 2p": 32, "Te 5s": 17, "Pb 6s": 1, "Te 5p": 1, "the rest": 16}, "shares_of_the_highest_filled_state_percent": {"O 2p": 68, "Pb 6s": 24, "Pb 6p": 5, "the rest": 2}, "shares_of_the_lowest_empty_state_percent": {"Pb 6p": 39, "O 2p": 27, "Te 5s": 14, "Te 5p": 1, "the rest": 18}}, "ground_state": {"method": "r²SCAN", "program": "our DFT code", "energy_above_hull_meV_per_atom": 0, "magnetic_order": "none"}, "run_times": {"this_property": ["Our DFT code, r²SCAN single point with density of states (16 atoms, 6×6×6 k-mesh, 12×12×12 k-mesh for the density of states): 58 s on 16 vCPUs (AMD EPYC)."]}}